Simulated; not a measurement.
{"formula": "SmTl", "space_group": "P4/mmm", "property": "magnetic ground state among collinear orders", "method": {"name": "r²SCAN", "program": "our DFT code", "known_error": "On metals with no moment on V to Ni or in an f shell in our tests, it told rightly whether a magnet has a net moment or is an antiferromagnet in 4 of 7, gave moments to 7 of 18 that have no magnetic order, and made weak magnets' moments several times too large. Its competing phases and elements may have used one too. Put on one zero, their energies agreed within 0.13 meV per atom in nine of ten, but about one magnetic run in fifty ended in another state."}, "notes": ["The moments are spins alone, and a site's is that within a sphere whose radius is about 0.4 of its atom's shortest bond.", "The values with spin–orbit coupling rest on a further run, with no atom moved and the spins started along c. All the others leave it out. That run, and the one without it on the same k-points, are VASP's in r²SCAN, since our DFT code can't add it with our PAW files that hold 4f electrons in the core. VASP's hold them there too.", "Sm is calculated as trivalent, with its 4f electrons held in the core, so their moment and levels are left out. Its PAW file is pslibrary's, regenerated with an added f projector that was set by agreement with VASP.", "The ground state's values with spin–orbit coupling are our DFT code's without it, plus the changes that VASP finds in r²SCAN, since our DFT code can't add it with our PAW files that hold 4f electrons in the core."], "caution": "Some of these results are doubtful; see the notes after them.", "values": {"magnetic_order_without_4f_moments": "antiferromagnetic", "kind_of_order_is_decided_in_this_method": false, "net_moment_without_4f_moments_μB_per_formula_unit": 0.0, "site_moments_without_4f_moments_μB": {"Sm": [0.2, -0.2]}, "with_spin_orbit": {"sizes_of_spin_moments_without_4f_moments_μB": {"Sm": 0.19}}, "without_it_on_the_same_k_points": {"sizes_of_spin_moments_without_4f_moments_μB": {"Sm": 0.2}}, "list_of_orders": [{"order": "the ground state's order (spins opposed in all of the Sm–Sm pairs at 4.40 Å)", "energy_meV_per_magnetic_atom": -1.5}, {"order": "parallel spins", "energy_meV_per_magnetic_atom": 0}, {"order": "no moments", "energy_meV_per_magnetic_atom": 4.0}]}, "structure": {"cell": {"a": 3.592, "c": 4.356}, "sites": [["Sm", "1a", 0, 0, 0], ["Tl", "1d", 0.5, 0.5, 0.5]], "relaxed_in": "r²SCAN", "starting_structure": "a measured one from the Crystallography Open Database"}, "ground_state": {"method": "r²SCAN", "program": "our DFT code", "energy_above_hull_meV_per_atom": 0}, "notes_on_the_results": {"notes": ["By their coarse meshes of k-points, the list's energies can be several meV off.", "Its only moments lie outside the 4f shells of Sm. The real crystal's order would be set by the 4f moments, which are left out.", "The magnetic order is undecided, since the lowest states are too close to rank with confidence. The values are for one of them. Spins are parallel out to 3.59 Å, and opposed in all of the Sm–Sm pairs at 4.36 Å and in none at 5.08 Å. The spins form alternating (001) layers, 4.4 Å apart. DFT often gives a metal weak moments, outside its 4f shells, that the real one lacks, so this one's may not be real.", "This is the lowest state found from seven collinear starts. The list's distances and energies, per Sm, are from rougher runs with fewer k-points, on the structure relaxed from parallel spins. With the two compared states relaxed and with the full k-points, this state lies 3.0 meV per Sm below parallel spins."]}}